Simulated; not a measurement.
{"series": "Permittivity and gap: rutile TiO₂ with 4 Ga for Ti and 4 M for Ti in 8 formula units, in the lowest arrangement found, stress-free", "what_changes": "M", "about": "These values are gathered from the members' own records, and the series may have further members that aren't given here. A pair of members is compared in the methods that have both. The methods disagree on it if two put it in opposite orders, each by more than any stated margin, and it's otherwise too close to tell if one is within that margin. Signs are counted likewise. A percentage is null where the mean size is within the margin. Agreement between methods doesn't show that they're right.", "quantities": [{"quantity": "1000 over the mean static permittivity", "methods_and_checks": ["DFT in VASP at 0 K, in small ordered cells, from structures that the learned potential PET-MAD proposed. Each functional has its own relaxations. A ferroelectric cell's permittivity is that of one frozen domain. So a dopant or strain that makes it more polar can lower it here, and yet raise it at room temperature, by bringing the Curie point nearer. No such permittivity has a check against measurements. Of the checks against measurements that bear on such cells, r²SCAN+rVV10 passed 1 and missed 3, as the members' records say. It missed the check of changes with doping and alloying. A doped cell is one arrangement in one shape of cell, either of which can decide the sign of a change. Undoped rutile TiO₂ is much too soft here. Its permittivity in r²SCAN+rVV10 is about 270 along a and 440 along c, against a measured 90 and 167 at room temperature, and 115 and 251 at 4 K (Samara and Peercy). So it probably turns polar too readily with strain or dopants. In PBEsol even the stress-free crystal distorts, by its vibration at (½, ½, ¼), which the real one doesn't."], "members": [{"member": "Sb", "note": "As the cell repeats, its added Ga and Sb atoms form an endless network of sites under 4.7 Å apart. Its own record lists a doubt.", "r²SCAN+rVV10": 81.4, "PBEsol": 75.1, "LDA": 79.1}, {"member": "Ta", "note": "As the cell repeats, its added Ga and Ta atoms form an endless network of sites under 4.7 Å apart.", "r²SCAN+rVV10": 33.4, "PBEsol": 30.8, "LDA": 32.8}], "agreement": {"margin": 0.7, "all methods": {"on_each_member's_sign": {"agree": 2, "disagree": 0}, "on_each_pair's_order": {"agree": 1, "disagree": 0}}, "PBEsol against r²SCAN+rVV10": {"on_each_member's_sign": {"agree": 2, "disagree": 0}, "on_each_pair's_order": {"agree": 1, "disagree": 0}, "mean_difference": -4.45, "mean_absolute_difference_as_percent_of_the_mean_size": 7.8, "mean_absolute_difference_in_changes_between_members_as_percent_of_their_mean_size": 7.7}, "LDA against r²SCAN+rVV10": {"on_each_member's_sign": {"agree": 2, "disagree": 0}, "on_each_pair's_order": {"agree": 1, "disagree": 0}, "mean_difference": -1.45, "mean_absolute_difference_as_percent_of_the_mean_size": 2.5, "mean_absolute_difference_in_changes_between_members_as_percent_of_their_mean_size": 3.5}}}, {"quantity": "the permittivity between fields of ±1 MV/cm along the most polarisable axis", "methods_and_checks": ["DFT in VASP at 0 K, in small ordered cells, from structures that the learned potential PET-MAD proposed. Each functional has its own relaxations. Of the checks against measurements that bear on such cells, r²SCAN+rVV10 passed none and missed 1, as the members' records say. A doped cell is one arrangement in one shape of cell, either of which can decide the sign of a change."], "members": [{"member": "Sb", "note": "As the cell repeats, its added Ga and Sb atoms form an endless network of sites under 4.7 Å apart. Its own record lists a doubt.", "r²SCAN+rVV10": 13.0, "PBEsol": 14.5, "LDA": 13.6}, {"member": "Ta", "note": "As the cell repeats, its added Ga and Ta atoms form an endless network of sites under 4.7 Å apart.", "r²SCAN+rVV10": 34.2, "PBEsol": 36.2, "LDA": 33.9}], "agreement": {"margin": 1.0, "all methods": {"on_each_member's_sign": {"agree": 2, "disagree": 0}, "on_each_pair's_order": {"agree": 1, "disagree": 0}}, "PBEsol against r²SCAN+rVV10": {"on_each_member's_sign": {"agree": 2, "disagree": 0}, "on_each_pair's_order": {"agree": 1, "disagree": 0}, "mean_difference": 1.75, "mean_absolute_difference_as_percent_of_the_mean_size": 7.4, "mean_absolute_difference_in_changes_between_members_as_percent_of_their_mean_size": 2.4}, "LDA against r²SCAN+rVV10": {"on_each_member's_sign": {"agree": 2, "disagree": 0}, "on_each_pair's_order": {"agree": 1, "disagree": 0}, "mean_difference": 0.15, "mean_absolute_difference_as_percent_of_the_mean_size": 1.9, "mean_absolute_difference_in_changes_between_members_as_percent_of_their_mean_size": 4.2}}}, {"quantity": "the gap, in eV", "methods_and_checks": ["DFT in VASP at 0 K, in small ordered cells, from structures that the learned potential PET-MAD proposed. Each functional has its own relaxations, but for the hybrids and any G₀W₀, which are on the r²SCAN+rVV10 structures. Of the checks against measurements that bear on such cells, HSE06 passed 1 and missed none, as the members' records say. A doped cell is one arrangement in one shape of cell, either of which can decide the sign of a change."], "members": [{"member": "Sb", "note": "As the cell repeats, its added Ga and Sb atoms form an endless network of sites under 4.7 Å apart. Its own record lists a doubt.", "r²SCAN+rVV10": 1.86, "PBEsol": 0.98, "LDA": 1.25, "HSE06": 3.05, "dielectric-dependent hybrid": 3.46}, {"member": "Ta", "note": "As the cell repeats, its added Ga and Ta atoms form an endless network of sites under 4.7 Å apart.", "r²SCAN+rVV10": 2.91, "PBEsol": 2.33, "LDA": 2.3, "HSE06": 4.04, "dielectric-dependent hybrid": 4.24}], "agreement": {"margin": 0.02, "all methods": {"on_each_member's_sign": {"agree": 2, "disagree": 0}, "on_each_pair's_order": {"agree": 1, "disagree": 0}}, "PBEsol against r²SCAN+rVV10": {"on_each_member's_sign": {"agree": 2, "disagree": 0}, "on_each_pair's_order": {"agree": 1, "disagree": 0}, "mean_difference": -0.73, "mean_absolute_difference_as_percent_of_the_mean_size": 30.6, "mean_absolute_difference_in_changes_between_members_as_percent_of_their_mean_size": 28.6}, "LDA against r²SCAN+rVV10": {"on_each_member's_sign": {"agree": 2, "disagree": 0}, "on_each_pair's_order": {"agree": 1, "disagree": 0}, "mean_difference": -0.61, "mean_absolute_difference_as_percent_of_the_mean_size": 25.6, "mean_absolute_difference_in_changes_between_members_as_percent_of_their_mean_size": 0.0}, "HSE06 against r²SCAN+rVV10": {"on_each_member's_sign": {"agree": 2, "disagree": 0}, "on_each_pair's_order": {"agree": 1, "disagree": 0}, "mean_difference": 1.16, "mean_absolute_difference_as_percent_of_the_mean_size": 48.6, "mean_absolute_difference_in_changes_between_members_as_percent_of_their_mean_size": 5.7}, "dielectric-dependent hybrid against r²SCAN+rVV10": {"on_each_member's_sign": {"agree": 2, "disagree": 0}, "on_each_pair's_order": {"agree": 1, "disagree": 0}, "mean_difference": 1.46, "mean_absolute_difference_as_percent_of_the_mean_size": 61.4, "mean_absolute_difference_in_changes_between_members_as_percent_of_their_mean_size": 25.7}}}]}